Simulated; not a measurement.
{"formula": "CuScS2", "space_group": "P3m1", "property": "surface energy and band edges", "of": {"face": "(1 0 -1 3)", "terminations": ["half a plane of Cu, with S at 0.15 Å beneath it as cut", "half a plane of Cu, with S at 0.22 Å beneath it as cut"]}, "method": {"name": "r²SCAN on a slab, with HSE06 for the band edges that are marked so", "program": "dft", "known_error": "We haven't tested such a face's values against measurement."}, "notes": ["The cut leaves half of one plane on each side, and a face that ends in a whole plane can have very different values.", "The slab's two sides differ, so its energy and stress are their means, and any pair of numbers is in the order of the terminations.", "The slab is bare and stoichiometric. A learned potential (PET-OMat) chose its cut and starting positions, from which r²SCAN relaxed it, with its middle held. A reconstruction may have been missed.", "The remaining notes are on the crystal's structure and ground state.", "r²SCAN puts Cu's and Ag's filled d levels too high, so such a compound's gap is typically 0.6 to 1.1 eV too narrow, and can close."], "caution": "Some of these results are doubtful; see the notes after them.", "structure": {"cell": {"a": 3.735, "c": 5.997}, "sites": [["Cu", "1a", 0, 0, 0], ["Sc", "1b", "1/3", "2/3", 0.3989], ["S", "1a", 0, 0, 0.6232], ["S", "1c", "2/3", "1/3", 0.1401]], "relaxed_in": "r²SCAN", "starting_structure": "a measured one from the Crystallography Open Database", "slab": {"atoms": 80, "thickness_A": 17.0, "surface_cell": {"a": 3.73, "b": 22.81, "gamma": 90.0}}}, "values": {"mean_surface_energy_J_per_m2": 0.65, "ionisation_energy_eV": null, "electron_affinity_eV": null, "mean_tensile_surface_stress_averaged_over_directions_N_per_m": 0.4, "outer_atoms_move_out_from_slab_middle_A": [{"Cu": -0.33}, {"Cu": -2.12}]}, "ground_state": {"method": "r²SCAN", "program": "dft", "energy_above_hull_meV_per_atom": 0, "magnetic_order": "none"}, "notes_on_the_results": {"notes": ["Once relaxed, the slab seems to have an electric field inside, which tilts its levels from one face to the other. So its levels are unreliable, and aren't given as values.", "Relaxing forms new Cu–S bonds of 2.39 Å in place of severed ones.", "It moves Cu atoms by up to 2.6 Å, so the values are of a face that has rearranged, and may no longer end as it was cut.", "The cut breaks 9.4 Cu–S (2.26 to 2.31 Å) and 4.7 Sc–S (2.54 to 2.66 Å) bonds per nm², besides 8.2 Cu–Sc (3.22 Å) contacts, for the two new faces together.", "Another cut of this face, which the learned potential puts about as low or lower, wasn't calculated to the end or failed a check."]}, "run_times": {"this_property": ["The learned potential PET-OMat, first guess at the structure, which DFT may not use (4 atoms): 6 s on 4 vCPUs (Intel Xeon).", "The learned potential PET-OMat, screening and relaxations of candidate slabs, 5 runs (at most 128 atoms): from 20 s (1 face) to 1.7 min (12 faces) on 16 vCPUs, summing to 4.5 min.", "r²SCAN single point, 14 runs: from 6 s (4 atoms, 180 k-points) to 78 s (4 atoms, 3,150 k-points) on 4 vCPUs, summing to 6.7 min.", "r²SCAN single point, 15 runs: from 18 s (16 atoms, 225 k-points, cell with vacuum) to 3.5 min (80 atoms, 45 k-points, cell with vacuum) on 16 vCPUs (AMD EPYC), summing to 16 min.", "r²SCAN relaxation in a fixed cell (28 atoms, 10 k-points, cell with vacuum, 4 steps): 74 s on 4 vCPUs (Intel Xeon Platinum 8488C).", "r²SCAN relaxation in a fixed cell, 3 runs (cell with vacuum): from 31 s (40 atoms, 10 k-points, 5 steps) to 1.8 min (80 atoms, 6 k-points, 7 steps) on 16 vCPUs (AMD EPYC), summing to 3.4 min.", "r²SCAN single point with band energies, 2 runs (cell with vacuum): 71 s (40 atoms, 18 k-points, bands at 26 k-points) and 3.1 min (80 atoms, 16 k-points, bands at 15 k-points) on 16 vCPUs (AMD EPYC).", "r²SCAN single point with band energies, 2 runs (4 atoms, bands at 1 k-point): 4 s (144 k-points) and 5 s (243 k-points) on 4 vCPUs (AMD EPYC).", "HSE06 single point with band energies (4 atoms, 243 k-points, bands at 2 k-points): 21 s on 16 vCPUs (Intel Xeon).", "HSE06 single point, 2 runs (cell with vacuum): 8.3 min (28 atoms, 8 k-points) and 77 min (56 atoms, 5 k-points) on 16 vCPUs (AMD EPYC).", "Together these used 31 vCPU-hours.", "These runs were for 6 cuts of its faces together."]}}